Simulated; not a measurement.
{"formula": "SrMoSbO6", "space_group": "P-31c", "property": "magnetic ordering temperature, exchange couplings and magnons", "method": {"name": "r²SCAN+U (U = 2.7 eV on Mo) fit to collinear orders' energies, with a classical Monte Carlo", "program": "The DFT code and UppASD 6.0.2", "known_error": "On oxides and fluorides with a U it was mostly too low, and came within a quarter of the measured ordering temperature for 7 of 9 in our first test but only 1 of 11 in a second, where it gave 0.1 to 2 times the measured one, and it was far too high for a ferromagnetic iodide."}, "notes": ["These values belong to the calculated collinear order, which may well not be the real one, and another order would have others.", "The couplings are from the energies of collinear orders, with the relaxed crystal held. 10 runs were made, in cells of up to 36 atoms. The k-meshes have 24 to 48 points.", "The model leaves out anisotropy, which can hold a collinear order against a small gain.", "The Curie–Weiss temperature is much rougher than an ordering temperature, and can have the wrong sign where couplings compete.", "A coupling's neighbours are the number of such pairs that an atom of its first site has, on average.", "With the same couplings, quantum spins S would have mean-field and Curie–Weiss temperatures (S + 1)/S times as large as these classical ones.", "With a U the couplings and magnons may still be too strong. Classical spins order too low, which can hide that in the temperature.", "The values leave out spin–orbit coupling.", "The remaining notes are on the crystal's structure and ground state.", "The gap in r²SCAN+U may be too narrow, but a U on Mo or W can also open a gap in a crystal that is really a metal.", "r²SCAN+U can choose the wrong magnetic order, or give one to a crystal that really has none.", "A U can give moments to a compound with one d electron that really has none, as it does the metal SrVO₃, and VO₂, whose ions really pair."], "caution": "Some of these results are doubtful; see the notes after them.", "values": {"neel_temperature_K": null, "mean_field_temperature_K": null, "curie_weiss_temperature_K": -47, "model_keeps_the_order": false, "magnon_bandwidth_meV": null, "mean_spins_with_what_they_induce_μB": {"Mo": 1.0}, "chief_couplings": [{"pair": "Mo–Mo", "distance_Å": 5.32, "neighbours": 6, "spins": "67% opposed", "J_meV": -2.1}, {"pair": "Mo–Mo", "distance_Å": 6.12, "neighbours": 6, "spins": "33% opposed", "J_meV": 0.05}, {"pair": "Mo–Mo", "distance_Å": 8.11, "neighbours": 6, "spins": "opposed", "J_meV": 0.0}]}, "structure": {"cell": {"a": 5.324, "c": 10.585}, "sites": [["Sr", "2b", 0, 0, 0], ["Mo", "2c", "1/3", "2/3", 0.25], ["Sb", "2d", "2/3", "1/3", 0.25], ["O", "12i", 0.0013, 0.3878, 0.1464]], "relaxed_in": "r²SCAN+U (U = 2.7 eV on Mo)", "starting_structure": "a calculated one from the Alexandria database"}, "ground_state": {"method": "r²SCAN+U", "program": "dft", "energy_above_hull_meV_per_atom": 89, "magnetic_order": "antiferromagnetic"}, "notes_on_the_results": {"notes": ["They are fitted to E = −Σ J e·e over pairs of unit vectors, so a positive J favours parallel spins. There are 3 couplings, out to 8.1 Å, which take in those of longer bonds. The fit misses the energies by 0.00 meV per spin, where those energies span 8.6 meV per spin.", "All of one atom's couplings add up to: Mo +4.30 meV. In such a sum each counts as positive where it favours this order. In the model, parallel spins lie 8.3 meV per spin above this order, with the structure held.", "Cooled in UppASD, the model ends in a spiral or canted state, 1.00 meV per spin below this order. That gain is 31.6% of the cooled state's energy. In that state the Mo–Mo pairs at 5.32 Å that are parallel in this order have a mean cosine of −0.50, and the Mo–Mo pairs at 5.32 Å that are opposed in this order have a mean cosine of −0.50.", "In a classical Monte Carlo (UppASD) the cooled state orders at 4.8 K, against 24 K in mean field. Since that state isn't the collinear order that was calculated, neither of its temperatures is given as a value. In two directions or three the order has next to no stiffness against a slow twist, since its couplings are weak there, or cancel. The Monte Carlo's figure then rests on what little holds the order together, and on the shape of the sample that was simulated, so it isn't given as a value. Whether and where the real crystal orders would also depend on quantum fluctuations and on the anisotropy, which is left out."]}, "run_times": {"this_property": ["r²SCAN+U single point, 8 runs (36 atoms, spin-polarised): from 14 s to 38 s (both of those: 24 k-points) on 16 vCPUs (AMD EPYC), summing to 2.7 min.", "r²SCAN+U single point, 2 runs (18 atoms, 48 k-points, spin-polarised): 17 to 25 s each on 4 vCPUs (AMD EPYC).", "UppASD, classical Heisenberg Monte Carlo temperature scan with the model's ground state (4 spins and 36 couplings per cell, supercells of some thousands of spins): 61 s on 16 vCPUs (AMD EPYC).", "Together these used 62 vCPU-minutes."]}}